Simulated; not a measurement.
{"formula": "CuAg14Zn", "space_group": "Amm2", "property": "orbital make-up of the electronic states", "method": {"name": "r²SCAN, with Löwdin's projections of the states", "program": "our DFT code", "known_error": "In our tests on 61 crystals, our DFT code and VASP agreed within 0.05 eV on a centre and 1 point on a share nine times in ten, but another choice of orbitals often changes a share by 10 to 60% of itself, and typically moves a centre by 0.1 eV, or by 0.3 for an early metal's d and 0.7 for a metal's p."}, "notes": ["Our DFT code projects the states on free atoms' orbitals, made orthogonal by Löwdin's method, and our own script averages over energy, so counts and shares are approximate.", "A shell's centre is the mean energy of the middle 80% of its filled states, over all its element's atoms, and its marks are the means around their 10% and 90% points. Its count includes its share of the bonds, so a formally empty shell has one too.", "In our tests against measurement (in arXiv:1505.05245 and arXiv:2007.11150), r²SCAN put the d states of Zn and Cd 1.6 to 3.2 eV too high.", "Energies are from the Fermi level, and states are counted down to −12 eV, or −17 for Zn 3d. A shell may have gaps between its marks, so its centre is a mean and needn't be a level. Weight in a distant band can pull a mark far out, and the centre too.", "Densities of states are of both spins, and are converged to about 5%, except beside narrow peaks and in dips. Those at the Fermi level are averaged over about 0.1 eV, so beside a steep edge they take in its tail."], "caution": "Some of these results are doubtful; see the notes after them.", "structure": {"cell": {"a": 9.378, "b": 5.783, "c": 9.894}, "sites": [["Cu", "2a", 0, 0, 0], ["Ag", "2b", 0.5, 0, 0.1611], ["Ag", "2b", 0.5, 0, 0.6611], ["Ag", "4c", 0.2482, 0, 0.8315], ["Ag", "4c", 0.2491, 0, 0.3311], ["Ag", "4d", 0, 0.2496, 0.2534], ["Ag", "4e", 0.5, 0.2501, 0.9132], ["Ag", "8f", 0.2396, 0.2491, 0.0785], ["Zn", "2a", 0, 0, 0.4999]], "relaxed_in": "r²SCAN", "starting_structure": "a calculated one from the Alexandria database"}, "values": {"filled_shells": {"Cu 3d": {"electrons_per_atom": 9.8, "centre_eV": -2.45, "lower_mark_eV": -3.7, "upper_mark_eV": -2.1}, "Ag 4d": {"electrons_per_atom": 9.9, "centre_eV": -4.85, "lower_mark_eV": -6.3, "upper_mark_eV": -3.5}, "Zn 3d": {"electrons_per_atom": 10.0, "centre_eV": -7.63, "lower_mark_eV": -7.7, "upper_mark_eV": -7.0}}, "states_at_the_fermi_level_per_eV_per_atom": 0.29, "mean_states_per_eV_per_atom_in_ranges_from_the_fermi_level": {"−1.5 to 0 eV": 0.25, "−0.3 to 0 eV": 0.23, "0 to 0.3 eV": 0.27, "0 to 1.5 eV": 0.26}, "shares_at_the_fermi_level_percent": {"Ag 4d": 13, "Cu 3d": 2, "the rest": 85}, "states_at_the_fermi_level_per_eV_per_atom_of_its_element": {"Cu 3d": 0.092, "Ag 4d": 0.042, "Zn 3d": 0.005}}, "ground_state": {"method": "r²SCAN", "program": "our DFT code", "energy_above_hull_meV_per_atom": 37, "magnetic_order": "none"}, "notes_on_the_results": {"notes": ["Within 1.5 eV of the Fermi level the density of states, per eV and atom and averaged over about 0.1 eV, is highest (0.29) at +0.05 eV. Within 1.5 eV of the Fermi level it is lowest (0.19) at −0.25 eV.", "The rest of the states lies in shells that aren't named, such as most elements' outer s, or in no orbital, as between the atoms. At the Fermi level it is so large that the named shells are a poor description. Most metals' empty p shells aren't projected on, so their neighbours' counts and shares take in part of that weight."]}, "run_times": {"this_property": ["Our DFT code, r²SCAN single point with density of states (16 atoms, 196 k-points, 1,183-point k-mesh for the density of states): 2.9 min on 16 vCPUs (Intel Xeon)."]}}